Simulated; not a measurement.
{"material": "amorphous C₅₀N₂₅Si₂₅ at 3.256 g/cm³", "family": "covalent amorphous films", "design": {"base": "C", "second": "Si", "second_percent": 25, "third": "N", "third_percent": 25, "fourth": null, "fourth_percent": 0, "packing": 105}, "nominal_atomic_percent": {"C": 50.0, "N": 25.0, "Si": 25.0}, "method": "One cell of this glass, which learned potentials quenched from the melt and DFT then relaxed. One cell's values scatter about the glass's. Springs hindered gas molecules from forming while it was hot, and where there is Si they also hinder any O from bonding to C or H. The density is an input. So fast a quench leaves far more dangling bonds than a real film has, and the composition may really crystallise or unmix. VASP then calculated the cells in r²SCAN+rVV10 at one k-point, without spin. A cell counts as relaxed if no force is over 0.15 eV/Å. A learned potential proposes how the ions follow a strain or a field, and directions in which it slides are pinned. That can leave one cell's modulus a fifth too high. The moduli are Voigt's averages, an upper bound. Neighbours are counted within 0.4 Å of the sum of their covalent radii but not across four-membered rings, and their means are over the atoms other than hydrogen. The mean bond length averages each kind of bond's median, and leaves out bonds to hydrogen. The formation energy is from the elements' crystals and molecules, whose runs had their own cutoff and k-meshes, with no correction. The electrons' responses are plain r²SCAN's. The spectrum is of independent electrons on a finer mesh, with the empty bands raised by HSE06's shift. The index is at 633 nm, from ε∞ in a finite field, with that spectrum's dispersion. A defect's absorption can pull a cell's index below √ε∞.", "check_against_measurements": {"summary": "Against measurements on deposited films, at their measured densities, this method's mean error, and its root-mean-square error in a change, were: Young's modulus 15% high and 31% (9 cases, and 4 with no value); index 31% high and 76% (10 cases, and 7 with no value); dielectric constant κ 4% low and 23% (13 cases, and 1 with no value). Over amorphous materials of all sorts, they were 1% high and 2% for 50 bond lengths, and 1% high and 13% for 53 coordination numbers. The index did no better than predicting no change. No formation energy or thermal conductivity was compared.", "properties": {"Young's modulus": {"bar": "missed, with an error in a change of 31%, against a bar of 22% and 143% for predicting no change", "least_change_taken_as_resolved": "37%"}, "dielectric constant κ": {"bar": "missed, with an error in a change of 23%, against a bar of 15% and 40% for predicting no change", "least_change_taken_as_resolved": "27%"}, "mean bond length": {"bar": "missed, with an error in a change of 2.7% among films, against a bar of 2% and 22% for predicting no change", "least_change_taken_as_resolved": "4%"}, "mean coordination number": {"bar": "missed, with an error in a change of 13% (15% among films), against a bar of 10% and 69% for predicting no change", "least_change_taken_as_resolved": "17%"}}, "failed": {"refractive index": "an error in a change of 76%, against a bar of 3.5% and 18% for predicting no change"}}, "caution": "Some of these results are doubtful; see the notes after them.", "atoms_in_the_cell": {"C": 48, "N": 24, "Si": 24}, "density_g_per_cm3": 3.256, "youngs_modulus_gpa": 402.725, "mean_coordination": 3.604, "mean_bond_length_angstrom": 1.645, "formation_energy_ev_per_atom": -0.096, "pressure_gpa": 14.321, "bulk_modulus_gpa": 283.851, "shear_modulus_gpa": 159.364, "hse06_gap_between_levels_at_gamma_ev": 1.398, "failures": ["It gave no response to a field. Its ε∞ was very uneven or far too large, as a level in the gap can make it, and is left out."], "structure_from_the_learned_potential": {"cubic_cell_side_angstrom": 9.319, "positions_angstrom": {"C": [[2.295, 9.136, 1.701], [6.755, 3.039, 3.846], [3.166, 3.496, 0.538], [8.328, 0.912, 1.081], [9.131, 0.981, 2.109], [8.083, 1.362, 5.287], [4.427, 2.696, 4.473], [2.082, 2.606, 0.867], [2.977, 0.448, 2.779], [6.099, 2.802, 6.35], [4.053, 2.751, 9.006], [5.891, 3.137, 1.078], [7.139, 1.417, 8.427], [0.271, 4.077, 4.25], [5.066, 0.22, 4.068], [5.998, 2.153, 7.821], [5.171, 0.054, 1.765], [0.533, 2.13, 2.688], [7.273, 2.73, 5.286], [7.999, 2.117, 0.277], [5.411, 3.215, 8.91], [9.099, 0.108, 3.306], [2.264, 2.961, 5.621], [4.823, 2.416, 5.75], [0.785, 3.026, 5.341], [7.616, 3.125, 2.763], [5.189, 0.596, 0.551], [5.394, 3.056, 3.509], [7.202, 2.922, 1.376], [2.621, 1.728, 6.441], [4.807, 1.067, 7.653], [0.854, 1.169, 3.889], [7.772, 0.455, 4.126], [9.027, 3.462, 3.0], [4.36, 0.275, 2.875], [5.019, 3.282, 2.171], [6.449, 0.236, 9.183], [2.597, 3.53, 2.983], [2.402, 1.095, 3.912], [1.722, 2.696, 2.133], [4.13, 1.261, 9.028], [0.294, 1.629, 5.182], [4.001, 1.668, 6.611], [7.383, 9.093, 0.962], [3.722, 3.871, 1.973], [2.977, 2.594, 4.198], [6.44, 8.832, 2.235], [6.528, 0.118, 3.652]], "N": [[0.471, 7.607, 0.493], [0.273, 6.736, 7.335], [8.8, 3.964, 7.555], [0.568, 4.673, 0.362], [6.086, 6.766, 4.33], [2.887, 6.281, 0.904], [0.124, 0.134, 7.541], [3.509, 6.234, 3.546], [5.582, 4.565, 8.411], [4.502, 5.124, 5.853], [7.297, 5.514, 6.39], [1.434, 1.968, 9.111], [8.786, 7.119, 4.897], [1.724, 8.469, 5.498], [2.422, 8.442, 8.227], [2.767, 5.564, 7.765], [7.489, 6.362, 9.01], [1.884, 5.703, 5.413], [4.973, 7.244, 8.393], [5.537, 6.079, 1.573], [8.042, 6.633, 2.277], [1.037, 6.354, 2.732], [4.08, 7.769, 6.06], [6.952, 8.386, 6.647]], "Si": [[3.471, 7.185, 7.631], [2.474, 0.515, 0.026], [0.913, 7.003, 5.786], [1.847, 7.451, 1.516], [9.16, 7.541, 3.348], [6.383, 6.997, 2.689], [1.863, 5.171, 3.801], [3.41, 9.154, 5.153], [5.661, 8.655, 7.728], [5.831, 4.598, 6.723], [0.102, 3.09, 8.902], [5.828, 6.034, 9.21], [1.246, 0.569, 6.335], [0.769, 8.053, 8.232], [2.272, 5.033, 9.271], [4.479, 6.523, 4.896], [8.586, 3.951, 5.81], [7.905, 0.484, 6.952], [3.981, 5.685, 2.054], [2.885, 4.677, 6.3], [8.412, 5.607, 7.8], [7.239, 7.068, 5.57], [8.172, 7.473, 0.736], [9.238, 5.103, 1.916]]}}, "structure_relaxed_by_dft": {"cubic_cell_side_angstrom": 9.319, "positions_angstrom": {"C": [[2.282, 9.119, 1.713], [6.757, 3.038, 3.832], [3.171, 3.505, 0.509], [8.323, 0.922, 1.083], [9.142, 0.998, 2.096], [8.089, 1.371, 5.281], [4.432, 2.687, 4.48], [2.087, 2.618, 0.839], [2.965, 0.427, 2.792], [6.122, 2.812, 6.353], [4.03, 2.788, 8.891], [5.888, 3.112, 1.064], [7.141, 1.426, 8.446], [0.267, 4.089, 4.248], [5.037, 0.222, 4.106], [6.016, 2.163, 7.828], [5.176, 0.068, 1.79], [0.524, 2.16, 2.673], [7.276, 2.729, 5.28], [8.0, 2.125, 0.271], [5.421, 3.207, 8.902], [9.109, 0.127, 3.294], [2.27, 2.915, 5.577], [4.832, 2.443, 5.771], [0.785, 2.997, 5.363], [7.616, 3.153, 2.744], [5.185, 0.606, 0.576], [5.394, 3.031, 3.493], [7.199, 2.904, 1.36], [2.661, 1.636, 6.356], [4.82, 1.079, 7.678], [0.845, 1.184, 3.871], [7.772, 0.459, 4.13], [9.022, 3.48, 2.978], [4.36, 0.266, 2.903], [5.015, 3.259, 2.157], [6.449, 0.241, 9.201], [2.607, 3.53, 2.953], [2.381, 1.14, 3.847], [1.713, 2.705, 2.104], [4.153, 1.243, 9.033], [0.291, 1.613, 5.17], [3.998, 1.803, 6.73], [7.382, 9.099, 0.991], [3.721, 3.848, 1.932], [2.973, 2.602, 4.193], [6.452, 8.83, 2.262], [6.536, 0.118, 3.669]], "N": [[0.484, 7.577, 0.494], [0.267, 6.738, 7.324], [8.781, 3.992, 7.565], [0.558, 4.675, 0.396], [6.071, 6.778, 4.333], [2.888, 6.261, 0.91], [0.116, 0.12, 7.551], [3.512, 6.195, 3.552], [5.609, 4.569, 8.428], [4.499, 5.11, 5.87], [7.258, 5.567, 6.411], [1.445, 1.985, 9.065], [8.775, 7.123, 4.886], [1.702, 8.456, 5.468], [2.419, 8.44, 8.226], [2.736, 5.568, 7.765], [7.488, 6.388, 9.012], [1.893, 5.672, 5.413], [4.965, 7.241, 8.391], [5.547, 6.067, 1.579], [8.052, 6.6, 2.283], [1.049, 6.365, 2.745], [4.051, 7.749, 6.052], [6.945, 8.409, 6.634]], "Si": [[3.455, 7.173, 7.637], [2.488, 0.511, 0.04], [0.91, 6.974, 5.77], [1.869, 7.449, 1.515], [9.174, 7.556, 3.344], [6.386, 6.988, 2.695], [1.866, 5.156, 3.802], [3.37, 9.149, 5.2], [5.673, 8.656, 7.744], [5.841, 4.607, 6.735], [0.098, 3.098, 8.9], [5.832, 6.04, 9.217], [1.229, 0.553, 6.342], [0.772, 8.042, 8.237], [2.252, 5.03, 9.272], [4.471, 6.497, 4.902], [8.625, 3.92, 5.822], [7.903, 0.503, 6.959], [3.986, 5.666, 2.051], [2.89, 4.637, 6.329], [8.382, 5.638, 7.784], [7.231, 7.09, 5.562], [8.181, 7.479, 0.75], [9.248, 5.107, 1.949]]}}, "notes_on_the_results": {"known_limit": "A later test found that the cells of amorphous C₅₀N₂₅Si₂₅ at 3.256 g/cm³ (a packing of 105) have partly unmixed. On average, C is 79% of the atoms in a cell's richer half and 13% in the other, where a random mix would give about 59% and 41%. The means over the cells may therefore depend on their size, and needn't be a uniform film's. "}, "run_times": ["melt and quenches on learned NEPs in LAMMPS, and an anneal on PET-MAD-S 1.6, 6 runs (96 atoms): 4,842 to 4,914 s each on 4 vCPUs (AMD EPYC).", "r²SCAN+rVV10 relaxation in VASP, 5 runs (96 atoms): 186 to 695 s each on 16 vCPUs (AMD EPYC, Intel Xeon).", "r²SCAN response to a field in VASP, 3 runs (96 atoms): 455 to 1,178 s each on 16 vCPUs (AMD EPYC, Intel Xeon).", "a step, with no result: 4,289 s on 16 vCPUs (AMD EPYC).", "r²SCAN+rVV10 elastic constants in VASP, 5 runs (96 atoms): 586 to 1,563 s each on 16 vCPUs (AMD EPYC, Intel Xeon).", "HSE06 levels in VASP, 3 runs (96 atoms): 43 to 69 s each on 16 vCPUs (AMD EPYC, Intel Xeon).", "r²SCAN optical spectrum in VASP, 3 runs (96 atoms): 191 to 277 s each on 16 vCPUs (AMD EPYC, Intel Xeon).", "r²SCAN+rVV10 force constants in VASP, 2 runs (96 atoms): 502 to 586 s each on 16 vCPUs (AMD EPYC)."]}